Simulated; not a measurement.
{"formula": "Y3IrO6", "space_group": "R-3", "property": "point defect", "of": {"defect": "interstitial O"}, "method": {"name": "r²SCAN supercell at one k-point, searched from several starting structures in PBEsol, corrected for its size, and set against HSE06's band edges", "program": "VASP 6.6.1, with our DFT code for the band edges and the permittivity, and pydefect 0.10.1 for the correction", "known_error": "This sort of defect wasn't checked systematically, but donors' levels deeper than 0.1 eV were 0.4 eV from measured ones on average, and anion vacancies' 0.6 eV; formation energies were 0.5 eV off for Schottky and Frenkel pairs, nearly all in halides, and a like calculation of neutral oxygen vacancies was 0.8 eV off."}, "notes": ["Charges from 0 to −2 were calculated, in a supercell of 60 atoms whose images lie 9.7 Å apart. There, at one mean-value k-point, away from Γ, VASP relaxed nine defect structures with PBEsol, and then, with r²SCAN, the best at each charge that the defect held. A relaxation stops, often at its first step in the second functional, once it is predicted to gain under 4 meV more in the first or 8 meV in the second, and that gain is counted. One that runs out of steps may have up to 50 meV left. The size correction (after Kumagai and Oba) uses a static permittivity of 13.2 to 13.6 by axis.", "The remaining notes are on the crystal's structure and ground state.", "In our tests on compounds of Rh, Ir, Pd, Pt or Au with oxygen or a halogen, the gap in r²SCAN was typically 30 to 50% narrower than HSE06's, which may itself be too wide.", "With spin–orbit coupling a gap in r²SCAN is usually too narrow, so it needn't be nearer the real one than the gap without."], "caution": "Some of these results are doubtful; see the notes after them.", "values": {"host_band_gap_eV": 3.85, "stable_charges": [0, -1, -2], "further_charges_may_be_stable": true, "transition_levels": [{"charges": "0/-1", "above_valence_band_eV": 1.1, "below_conduction_band_eV": 2.75}, {"charges": "-1/-2", "above_valence_band_eV": 1.29, "below_conduction_band_eV": 2.56}], "formation_energy_with_fermi_level_at_valence_band_top_eV": {"0": 1.21, "-1": 2.31, "-2": 3.6}, "formation_energy_with_fermi_level_in_mid_gap_eV": -0.25, "growth_for_these_energies": {"favours_the_defect": "most", "chemical_potentials_from_elements_at_0_K_eV": {"O": -1.5}, "in_equilibrium_with": ["the phases into which the crystal would decompose, in its place", "elemental Ir", "solid Y₂O₃ from the Materials Project", "solid Y₂Ir₂O₇ from the Materials Project"]}, "unpaired_electrons": {"0": 0, "-1": 1, "-2": 0}, "capture_of_a_carrier": {"charge_before": -1, "captures": "electron", "zero_phonon_line_eV": 2.56, "relaxation_energy_eV": 1.37, "mean_phonon_energy_meV": null, "huang_rhys_factor": null, "classical_barrier_to_nonradiative_capture_eV": null, "emission_peak_if_radiative_eV": 1.19, "emission_width_at_300_K_eV": 0.68}}, "structure": {"cell": {"a": 9.669, "c": 9.996}, "sites": [["Y", "18f", 0.0464, 0.267, 0.1865], ["Ir", "3a", 0, 0, 0], ["Ir", "3b", 0, 0, 0.5], ["O", "18f", 0.0305, 0.197, 0.8939], ["O", "18f", 0.0366, 0.2094, 0.4017]], "relaxed_in": "r²SCAN", "starting_structure": "a calculated one from the Alexandria database"}, "ground_state": {"method": "r²SCAN", "program": "our DFT code", "energy_above_hull_meV_per_atom": 78, "magnetic_order": "none"}, "notes_on_the_results": {"notes": ["Aligned by the mean electrostatic potential, HSE06's valence-band top lies 0.87 eV below r²SCAN's, and its conduction-band bottom 0.56 eV above r²SCAN's, whose gap is 2.42 eV with the supercell's settings. These values leave out spin–orbit coupling, which narrows the ground state's gap by 0.21 eV. Unless it is said below, a deep level stays put while those edges move, so its depth changes by that edge's shift.", "At a charge of −2, it has 4 Y at 2.25 to 2.30 Å and 5 O at 2.47 to 2.62 Å. At a charge of −1, with one unpaired electron and 87% of the atoms' spin on one Ir and one O, it has 3 Y at 2.25 Å, 1 Ir at 2.39 Å and 6 O at 2.50 to 2.67 Å. At a charge of 0, it has 1 Ir at 2.03 Å, 3 Y at 2.38 Å and 3 O at 2.41 Å.", "These energies put the crystal 78 meV per atom above its competing phases of other formulas, so it is taken as level with them, which narrows the chemical potentials' range or fixes them. From its element at 0 K, whatever else that would form, it costs 1.49 eV less.", "At a charge of −1 the defect can capture an electron from the conduction-band bottom, which frees 2.56 eV. The atoms then rearrange, by 11.5 amu^½ Å in mass-weighted distance, and give 1.37 eV to phonons, so the emission peaks at 1.19 eV. Of that relaxation, 0.21 eV is the correction for the cell's size, mostly for the ions' polarisation beyond it. The motion and its forces are only those within the cell. An atom moves by 1.5 Å or more, so that distance is too long if a like site lies nearer. By the forces that set off that motion, the phonons' mean energy is 38 meV, and so the Huang–Rhys factor is 36. That makes the band 0.54 eV wide at half its height in the cold, and 0.68 eV at 300 K. The two states' parabolas cross 0.26 eV up, which is the classical barrier to capture without light. Any error in HSE06's gap passes into these energies. One pair of parabolas doesn't describe so long a move, so the phonons' energy, the Huang–Rhys factor and the barrier can't be trusted. The electron is taken from its band's edge, though by this method it first traps itself in this crystal, by 1.14 eV, which would lower the zero-phonon line by as much. In our tests in GaN, this method's emission peaks were 0.15 to 0.9 eV too low.", "No run was made at a positive charge, since the search stops where PBEsol shows no level of the defect's own for more holes, so such a state isn't ruled out.", "O₂ is taken as no richer than at 1000 K and 1 bar, and all else is at 0 K. With the Fermi level less than 2.05 eV below the conduction-band bottom its energy is below zero, so it would form until it had pushed the Fermi level back. No growth is in equilibrium with so unstable a crystal. Its own atoms' chemical potentials are on average 0.08 eV higher than those that are used, and one element's may be many times that, which would shift the formation energies, but not the levels.", "The charge −1 is stable by only 0.10 eV, which is within this method's error, so it may not be stable at all. Each charge's spin was chosen at a k-point that splits degenerate levels, and in PBEsol unless another came close there, so a higher one may be the true one. Only its likeliest places were calculated, so a lower one may have been missed. Only the nearest neighbours are listed, so longer bonds may be left out. In such a compound of Ir, HSE06's gap may be too wide as well as too narrow, and the levels' depths err with it. The edges' error also passes into the formation energies of charged states, and of those with a shallow or localised carrier."]}, "run_times": {"this_property": ["Our DFT code, r²SCAN single point (20 atoms, 54 k-points): 11 s on 4 vCPUs (Intel Xeon 6975P-C).", "Our DFT code, HSE06 single point with band energies (20 atoms, 54 k-points, bands at 1 k-point): 72 s on 16 vCPUs (AMD EPYC).", "Our DFT code, r²SCAN single point with band energies (20 atoms, 81 k-points, bands at 4 k-points): 7 s on 4 vCPUs (AMD EPYC).", "Our DFT code, r²SCAN DFPT Γ-point phonons, permittivity and Born charges with their ground state (20 atoms, 54 k-points, further k-points of its own for the field's response): 2.7 min on 4 vCPUs (Intel Xeon 6975P-C).", "pydefect, finite-size charge corrections, 8 runs: 2 to 3 s each on 4 vCPUs (AMD EPYC), summing to 17 s.", "Its runs, timed or not, include those on the perfect crystal, and any on an element, but not those behind its hull of competing phases."]}}